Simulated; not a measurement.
{"formula": "V2Rh5Ga", "space_group": "Pbam", "property": "Bader charges", "method": {"name": "r²SCAN, with Bader's analysis of the density", "program": "our DFT code", "known_error": "In our tests on over 100 crystals, our DFT code's and VASP's mean charges of an element differed by 0.01 e in the median, and by about 0.3 e at most, in perchlorates, where our DFT code's match a calculation with all the electrons."}, "notes": ["Sites are numbered by element in the order of the structure's list, and are given only where an element's atoms differ by 0.05 e or more.", "A Bader charge is not an oxidation state: in a salt it's usually smaller, and in an alloy it also counts how the atoms share the space.", "Our own script averages the atoms' charges, and gives any maximum of the density on a bond between two like atoms of a non-metal or metalloid to those atoms.", "Electrons between the atoms, as in an electride, count as an atom's unless the density has a maximum there.", "The remaining notes are on the crystal's structure and ground state.", "r²SCAN can give a metal moments that are too large, or that the real one lacks, and can choose the wrong order."], "caution": "The crystal's structure or ground state is in some doubt; see the notes after the results.", "values": {"mean_charges_e": {"V": 1.27, "Rh": -0.6, "Ga": 0.47}, "charges_of_unlike_sites_e": {"Rh1": -0.6, "Rh2": -0.65, "Rh3": -0.55}, "mean_basin_volumes_Å3": {"V": 9.3, "Rh": 15.7, "Ga": 11.3}}, "structure": {"cell": {"a": 5.325, "b": 10.498, "c": 3.879}, "sites": [["V", "4g", 0.1881, 0.1392, 0], ["Rh", "2b", 0, 0, 0.5], ["Rh", "4g", 0.2064, 0.3854, 0], ["Rh", "4h", 0.0563, 0.7461, 0.5], ["Ga", "2d", 0, 0.5, 0.5]], "relaxed_in": "r²SCAN", "starting_structure": "a calculated one from the Alexandria database"}, "ground_state": {"method": "r²SCAN", "program": "our DFT code", "energy_above_hull_meV_per_atom": 17, "magnetic_order": "antiferromagnetic", "kind_of_order_is_decided_in_this_method": false}, "notes_on_the_results": {"notes": ["The remaining notes are on the crystal's structure and ground state.", "The magnetic order is undecided, since the lowest states are too close to rank with confidence."]}, "run_times": {"this_property": ["Our DFT code, r²SCAN single point with Bader charges (32 atoms, 210 k-points, spin-polarised): 2.1 min on 16 vCPUs (AMD EPYC)."]}}